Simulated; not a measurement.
{"formula": "Ca2BiIrO6", "space_group": "R-3", "property": "magnetic ordering temperature, exchange couplings and magnons", "method": {"name": "r²SCAN linear response, with a classical Monte Carlo", "program": "The DFT code and UppASD 6.0.2", "known_error": "On insulators it came within a fifth of the measured ordering temperature for 10 of 16 in our first test, but within a quarter for only 3 of 11 in a second, where it gave 0.5 to 5 times the measured one."}, "notes": ["The spins are turned slightly, with all the electrons free to relax, and the energy is mapped on E = −Σ J e·e over pairs of unit vectors, so a positive J favours parallel spins.", "The response is on a k-mesh of 392 points, with 212 empty bands and a smearing of 0.1 eV.", "The Curie–Weiss temperature is much rougher than an ordering temperature, and can have the wrong sign where couplings compete.", "The values leave out spin–orbit coupling.", "The remaining notes are on the crystal's structure and ground state.", "The magnetic orders were compared without spin–orbit coupling, which is strong on Ir, and can change which is lowest.", "r²SCAN can choose the wrong magnetic order, or give one to a crystal that really has none."], "caution": "Some of these results are doubtful; see the notes after them.", "values": {"neel_temperature_K": null}, "structure": {"cell": {"a": 5.881, "c": 13.542}, "sites": [["Ca", "6c", 0, 0, 0.2749], ["Bi", "3a", 0, 0, 0], ["Ir", "3b", 0, 0, 0.5], ["O", "18f", 0.0329, 0.2898, 0.584]], "relaxed_in": "r²SCAN", "starting_structure": "a calculated one, made by putting other elements into a structure from the Materials Project or the Crystallography Open Database and relaxing it with the learned potential PET-OMat"}, "ground_state": {"method": "r²SCAN", "program": "dft", "energy_above_hull_meV_per_atom": 100, "magnetic_order": "antiferromagnetic"}, "notes_on_the_results": {"notes": ["Since this calculation closes the gap, none of the figures below is given as a value.", "In this calculation it is a metal, although the ground state has a gap, so what follows are a metal's couplings and may be far from the insulator's. Its spins are Ir 1.73 μB, with what they induce around them.", "The chief couplings in meV, each with the first atom's number of such neighbours and how their spins lie: Ir–Ir −2.52 (6 at 5.65 Å, opposed), −1.54 (6 at 5.88 Å, parallel), −2.05 (6 at 8.15 Å, opposed), −0.15 (6 at 9.65 Å, parallel), −0.43 (6 at 10.05 Å, opposed), +0.07 (6 at 10.05 Å, opposed), +0.55 (6 at 11.30 Å, parallel). They are chosen by strength, number and nearness, and the strongest left out is Ir–Ir −0.29 (6 at 11.76 Å, parallel).", "All of one atom's couplings add up to: Ir +18.4 meV. In such a sum each counts as positive where it favours this order. The model fades them out between 7 and 14 Å, and each sum is of the faded ones, though the chief couplings are given whole. In the model, parallel spins lie 28 meV per spin above this order, with the structure held.", "In the model this order is stable against every small turn, so no spiral, canting or other order lies lower.", "In a classical Monte Carlo (UppASD) it orders at 57 K, against 71 K in mean field. Couplings that oppose this order cancel 37% of those that favour it. The Monte Carlo's figure is sensitive to errors in that share. The Curie–Weiss temperature is −145 K.", "Magnons, by UppASD's linear spin-wave theory without anisotropy: their band is 33 meV wide, and long waves travel at 23 km/s in the fastest direction and 14 in the slowest. The higher magnons would be broadened by the electrons' spin flips.", "The remaining notes are on the crystal's structure and ground state.", "The Ir ions lie on a symmetry axis and, by a rough count from the net moment, may have their d level partly filled. Uniform strains that split it led to no clearly lower state, but no run started from a Jahn–Teller distortion that alternates from ion to ion. So r²SCAN could have missed a gap that needs such a distortion, or an order of the orbitals or charges.", "Without a U, the gap in r²SCAN of a compound with moments on an open d shell can be several times too narrow.", "Spin–orbit coupling takes the ground state's largest spin moment from 0.77 to 0.53 μB."]}, "run_times": {"this_property": ["r²SCAN single point (20 atoms, 64 k-points, spin-polarised, light settings): 25 s on 4 vCPUs (Intel Xeon).", "r²SCAN single point with exchange couplings (20 atoms, 392 k-points, spin-polarised): 14 min on 16 vCPUs (AMD EPYC).", "UppASD, classical Heisenberg Monte Carlo temperature scan with the model's ground state and spin waves (2 spins and 80 couplings per cell, supercells of some thousands of spins): 24 s on 16 vCPUs (AMD EPYC).", "Together these used 3.9 vCPU-hours."]}}